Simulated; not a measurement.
{"formula": "Sr2ScO3Cl", "space_group": "P4/nmm", "property": "dielectric response", "method": {"name": "r²SCAN perturbation theory, at 0 K", "program": "dft", "known_error": "In our tests against measurements, in r²SCAN, electronic permittivities under 5, in transition metals' compounds, were typically 10% off (4 crystals), and static ones from 20 to 40 were 16% off (20, mostly measured at room temperature)."}, "notes": ["The indices and the reflectance, at normal incidence, hold well below the gap and above the vibrations, and the polarisability is by Clausius and Mossotti's relation. A single permittivity is a mean over directions, and the single index and the reflectance follow from the mean electronic permittivity. The principal indices are listed lowest first, and the birefringence is their spread.", "Tensors have x along a and y in the plane of a and b, and a Born tensor is that of the atom at its site's listed position, with a row for each direction of the field. An element's sites are numbered in the structure's order.", "The listed frequencies are harmonic, at Γ and transverse, with each degenerate set given once. Stability away from Γ wasn't calculated.", "The remaining notes are on the crystal's structure and ground state.", "The gap in r²SCAN is typically 20 to 30% too narrow, by our tests."], "values": {"static_permittivity": 25.8, "electronic_permittivity": 3.57, "ionic_permittivity": 22.3, "refractive_index": 1.89, "principal_refractive_indices": [1.882, 1.892, 1.892], "birefringence": 0.01, "reflectance_below_the_gap": 0.095, "electronic_polarisability_Å3_per_formula_unit": 12.9, "static_permittivity_tensor": [[32.8, 0, 0], [0, 32.8, 0], [0, 0, 11.8]], "electronic_permittivity_tensor": [[3.58, 0, 0], [0, 3.58, 0], [0, 0, 3.54]], "born_charges_e": [{"site": "Sr1", "mean": 2.37, "tensor": [[2.28, 0, 0], [0, 2.28, 0], [0, 0, 2.55]]}, {"site": "Sr2", "mean": 2.49, "tensor": [[2.46, 0, 0], [0, 2.46, 0], [0, 0, 2.55]]}, {"site": "Sc", "mean": 3.64, "tensor": [[3.96, 0, 0], [0, 3.96, 0], [0, 0, 2.98]]}, {"site": "O1", "mean": -2.23, "tensor": [[-1.8, 0, 0], [0, -1.8, 0], [0, 0, -3.07]]}, {"site": "O2", "mean": -2.49, "tensor": [[-2.12, 0, 0], [0, -3.59, 0], [0, 0, -1.75]]}, {"site": "Cl", "mean": -1.3, "tensor": [[-1.19, 0, 0], [0, -1.19, 0], [0, 0, -1.51]]}], "infrared_active_frequencies_cm-1": [60, 120, 123, 151, 178, 212, 227, 314, 418, 536, 645], "permittivity_that_each_adds": [13.5, 1.46, 1.34, 1.49, 0.84, 0.36, 0.05, 2.0, 0.3, 0.65, 0.22], "other_optical_frequencies_cm-1": [55, 72, 109, 158, 173, 181, 203, 222, 232, 243, 244, 315, 453, 536, 660], "highest_polar_longitudinal_frequency_cm-1": 716}, "structure": {"origin_choice": 2, "cell": {"a": 4.08, "c": 14.119}, "sites": [["Sr", "2c", 0.25, 0.25, 0.0958], ["Sr", "2c", 0.25, 0.25, 0.3474], ["Sc", "2c", 0.25, 0.25, 0.7863], ["O", "2c", 0.25, 0.25, 0.926], ["O", "4f", 0.75, 0.25, 0.2366], ["Cl", "2c", 0.25, 0.25, 0.5753]], "relaxed_in": "r²SCAN", "starting_structure": "a calculated one from the Open Quantum Materials Database"}, "ground_state": {"method": "r²SCAN", "program": "dft", "energy_above_hull_meV_per_atom": 0, "magnetic_order": "none"}, "notes_on_the_results": {"notes": ["Of the 22.3 that the ions add to the mean permittivity, 13.5 comes from the vibration at 60 cm⁻¹ (kinetic energy 75% Sr and 18% O) and 2.00 from that at 314 cm⁻¹ (54% O and 45% Sc). The polar vibrations' mean frequency, weighted by what each adds and taken over inverse squares, is 73 cm⁻¹.", "The lowest optical vibration's kinetic energy is 76% Sr and 11% Sc, and the highest one's 79% O and 21% Sc.", "The structure's symmetry forbids piezoelectricity."]}, "run_times": {"this_property": ["r²SCAN DFPT Γ-point phonons, permittivity and Born charges with their ground state (14 atoms, 36 k-points, further k-points of its own for the field's response): 21 s on 16 vCPUs (Intel Xeon)."]}}